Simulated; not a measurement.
{"formula": "NaNiO2", "space_group": "C2/m", "property": "relaxed structure and ground state", "method": {"name": "LAK", "program": "VASP 6.6.1", "in_general": "The crystal is relaxed with density functional theory in VASP, a plane-wave PAW code, using LAK, a meta-GGA functional, with spin. DFT starts from a learned potential's guess (PET-MAD or PET-OMat) where that lies near the starting structure, and from the starting structure too where the guess goes far. A few collinear magnetic orders are tried wherever a moment survives, and the relaxation keeps the starting symmetry unless such an order lowers it. All this is at 0 K, for perfectly ordered crystals, without zero-point energy, spin–orbit coupling, a Hubbard U or long-range dispersion forces. VASP gives the energies, forces and stresses, and our own optimiser moves the atoms and the cell, with the stress corrected for the finite cutoff."}, "caution": "Some of these results are doubtful; see the notes after them.", "structure": {"cell": {"a": 5.4, "b": 2.848, "c": 5.579, "beta": 111.38}, "sites": [["Na", "2a", 0, 0, 0], ["Ni", "2d", 0, 0.5, 0.5], ["O", "4i", 0.2138, 0, 0.6996]], "relaxed_in": "LAK", "starting_structure": "a measured one from the Crystallography Open Database", "before_relaxation": {"space_group": "C2/m", "cell": {"a": 5.33, "b": 2.86, "c": 5.59, "beta": 110.5}, "sites": [["Na", "2a", 0, 0, 0], ["Ni", "2d", 0, 0.5, 0.5], ["O", "4i", 0.222, 0, 0.705]]}}, "values": {"volume_Å3_per_atom": 9.99, "density_g_per_cm3": 4.73, "formation_energy_eV_per_atom": -1.548, "band_gap_eV": 0.46, "least_direct_gap_eV": 0.85, "magnetic_order": "ferromagnetic", "net_spin_moment_μB_per_formula_unit": 1.0, "largest_atomic_spin_moment_μB": 0.88}, "measured": ["Measured at an unlisted temperature: a = 5.330 Å, b = 2.860 Å, c = 5.590 Å and β = 110.50° (Dyer et al., Journal of the American Chemical Society 76, 1499, 1954; COD 4124638). The relaxed volume is 0.1% larger. In the measured cell, the relaxed fractional coordinates put every atom within 0.05 Å of its measured place."], "notes_on_the_results": {"notes": ["Relaxed NaNiO₂: space group C2/m, 4 atoms in the primitive cell, 9.99 Å³ per atom, 4.73 g/cm³", "Neighbours: Na has 6 O (4 at 2.31 and 2 at 2.36 Å) [NaO₆ octahedron, angles 76 to 104°]. Ni has 6 O (4 at 1.91 and 2 at 2.21 Å) [NiO₆ octahedron, uneven bonds, angles 84 to 96°]. O has 3 Ni (2 at 1.91 and 1 at 2.21 Å, the nearest two 96° apart) and 3 Na (2 at 2.31 and 1 at 2.36 Å). The shortest Na–Na distance is 2.85 Å, Ni–Ni 2.85 Å and Na–Ni 3.10 Å.", "Formation energy: −1.548 eV per atom, from bcc Na (space group Im-3m), ferromagnetic fcc Ni (space group Fm-3m) and O₂ molecules.", "Magnetism: undecided, since the lowest states are too close to rank with confidence. One has opposed spins and no net moment, and the results here are for another, which is ferromagnetic, with a net moment of 1.00 μB per formula unit (μ₀M = 0.292 T). The moments within atomic spheres, whose radii are about 0.4 of each atom's shortest bond and so grow with it, are Ni 0.88, O 0.05 μB.", "No state is clearly lower than this one, of those found from ten collinear starts. On the structure relaxed from parallel spins, rougher runs with fewer k-points give the states these energies in meV per Ni, by the share of Ni–Ni pairs that are opposed: none at 2.85 Å, half at 3.05 Å and half at 5.42 Å, −5.2; none at 2.85 Å, all at 3.05 Å and all at 5.42 Å, −4.6; none at 2.85 Å, all at 3.05 Å and none at 5.42 Å, −3.9; none at 2.85 Å, none at 3.05 Å and all at 5.42 Å, −0.8; all at 2.85 Å, half at 3.05 Å and half at 5.42 Å, −0.2; parallel, 0. With each relaxed and with the full k-points, the best other state lies 1.6 meV per Ni lower. That is within these runs' error, and here parallel spins are shown. The list leaves out further states, from +1.5 up.", "Band gap (LAK): 0.46 eV, indirect, from the zone-boundary point k = (0, 0, 0.5) to a point near k = (0, 0.29, 0.5). Both edges belong to the majority spin. The least direct gap within one spin is 0.85 eV, at a point near k = (0, 0.25, 0.5). Here k is in the reciprocal axes of the conventional cell."]}, "run_times": {"this_calculation": ["VASP, LAK single point, 15 runs: from 40 s (4 atoms, 192 k-points, light settings) to 12 min (16 atoms, 60 k-points, spin-polarised, light settings) on 4 vCPUs (AMD EPYC), summing to 57 min.", "VASP, LAK single point, 5 runs (spin-polarised): from 4.3 min (8 atoms, 256 k-points) to 38 min (16 atoms, 140 k-points) on 16 vCPUs, summing to 75 min.", "The learned potential PET-OMat, finite-difference Hessian to precondition DFT's relaxation, 6 runs: from 8 s (4 atoms) to 11 s (8 atoms) on 4 vCPUs (AMD EPYC), summing to 58 s.", "VASP, LAK relaxation, 6 runs (spin-polarised, 3 steps): from 2.2 min (4 atoms, 240 k-points) to 86 min (16 atoms, 140 k-points) on 16 vCPUs, summing to 2.7 h.", "VASP, LAK single point with band energies (4 atoms, 512 k-points, bands at 850 k-points, spin-polarised): 7.4 min on 16 vCPUs (AMD EPYC).", "Together these used 69 vCPU-hours."]}}